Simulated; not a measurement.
{"formula": "Na2AgPaSe4", "space_group": "P2/m", "property": "effective masses", "method": {"name": "r²SCAN+rVV10 without spin–orbit coupling or phonons, as the bare bands' conductivity masses, averaged over each edge's carriers at 300 K", "program": "The DFT code and BoltzTraP2 26.3.1"}, "notes": ["A carrier's mass is the harmonic mean over directions.", "The distance to the next band is the least at one k-point, among the states within 0.1 eV of the edge.", "Values are capped at 50 mₑ. A heavier mass is only rough, and the interpolation's noise can make it far too light.", "In reality an actinide's 5f bands are much changed by spin–orbit coupling and by correlation, which are left out, so the figures for any edge that is made of them are only a rough guide.", "Coordinates of k are in the reciprocal axes of the conventional cell.", "The remaining notes are on the crystal's structure and ground state.", "Few compounds of Pa have been made, so a missing competing phase is likelier than usual.", "r²SCAN+rVV10 puts Cu's and Ag's filled d levels too high, so such a compound's gap is typically 0.6 to 1.1 eV too narrow, and can close.", "With spin–orbit coupling a gap in r²SCAN+rVV10 is usually too narrow, so it needn't be nearer the real one than the gap without."], "caution": "Some of these results are doubtful; see the notes after them.", "structure": {"cell": {"a": 6.777, "b": 4.189, "c": 7.265, "beta": 108.7}, "sites": [["Na", "1a", 0, 0, 0], ["Na", "1e", 0.5, 0.5, 0], ["Ag", "1f", 0, 0.5, 0.5], ["Pa", "1g", 0.5, 0, 0.5], ["Se", "2m", 0.2571, 0, 0.7314], ["Se", "2n", 0.2635, 0.5, 0.2682]], "relaxed_in": "r²SCAN+rVV10", "starting_structure": "a calculated one from the Alexandria database"}, "values": {"electron_mass_mₑ": 9.2, "electron_masses_by_direction_mₑ": {"along b": 4.3, "at 2° from [101]": 12, "at 3° from [10−1]": "over 50"}, "electron_density_of_states_mass_mₑ": 10, "effective_density_of_conduction_states_at_300_K_per_cm3": 8.1e+20, "conduction_bottom_at": "zone-boundary point k = (0.5, 0.5, −0.5)", "distance_to_the_next_conduction_band_eV": 0.07, "hole_mass_mₑ": 0.82, "hole_masses_by_direction_mₑ": {"at 10° from a": 0.42, "along b": 1.0, "at 10° from the normal to the ab plane": 3.1}, "hole_density_of_states_mass_mₑ": 1.9, "effective_density_of_valence_states_at_300_K_per_cm3": 6.4e+19, "valence_top_at": "zone-boundary point k = (0.5, 0.5, −0.5)", "distance_to_the_next_valence_band_eV": 0.33}, "ground_state": {"method": "r²SCAN+rVV10", "program": "dft", "energy_above_hull_meV_per_atom": 37, "magnetic_order": "none"}, "notes_on_the_results": {"notes": ["Electrons, whose edge lies at the zone-boundary point k = (0.5, 0.5, −0.5): 4.34 mₑ along b, 11.6 at 2° from [101] and 120 at 3° from [10−1], with a harmonic mean of 9.24. Their density-of-states mass, with all bands and valleys, is 10.1 mₑ. At the edge's own wavevector, the next band lies 0.14 eV higher. Among the states within 0.1 eV of the edge, that vertical distance falls to about 0.07 eV.", "The gap of these bands, 0.56 eV, is well under HSE06's with spin–orbit coupling, 1.23, so their edges may be other states than the real ones, or have other shapes."], "on_the_method": {"known_error": "We have no test on bands as narrow as its electrons', whose masses depend strongly on the functional, and whose real carriers often hop as small polarons."}}, "run_times": {"this_property": ["r²SCAN+rVV10 single point with band energies, 5 runs (8 atoms, 120 k-points): from 13 s (bands at 84 k-points) to 18 s (bands at 320 k-points) on 16 vCPUs (Intel Xeon), summing to 78 s.", "BoltzTraP2, band interpolation and Boltzmann transport (8 atoms, 6 bands, 593 irreducible k-points): 7 s on 4 vCPUs (AMD EPYC).", "Together these used 21 vCPU-minutes."]}}